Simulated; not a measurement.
{"formula": "Sc5SbTe4", "space_group": "Immm", "property": "Bader charges", "method": {"name": "r²SCAN+rVV10, with Bader's analysis of the density", "program": "our DFT code", "known_error": "In our tests on over 100 crystals, our DFT code's and VASP's mean charges of an element differed by 0.01 e in the median, and by about 0.3 e at most, in perchlorates, where our DFT code's match a calculation with all the electrons."}, "notes": ["A Bader charge is not an oxidation state: in a salt it's usually smaller, and in an alloy it also counts how the atoms share the space.", "Our own script averages the atoms' charges, and gives any maximum of the density on a bond between two like atoms of a non-metal or metalloid to those atoms.", "Electrons between the atoms, as in an electride, count as an atom's unless the density has a maximum there.", "The values leave out spin–orbit coupling."], "structure": {"cell": {"a": 4.138, "b": 5.853, "c": 20.777}, "sites": [["Sc", "2a", 0, 0, 0], ["Sc", "4i", 0, 0, 0.2014], ["Sc", "4i", 0, 0, 0.4038], ["Sb", "2d", 0.5, 0, 0.5], ["Te", "4j", 0.5, 0, 0.1009], ["Te", "4j", 0.5, 0, 0.3013]], "relaxed_in": "r²SCAN+rVV10", "starting_structure": "a calculated one from the Alexandria database"}, "values": {"mean_charges_e": {"Sc": 1.53, "Sb": -1.74, "Te": -1.47}, "mean_basin_volumes_Å3": {"Sc": 12.5, "Sb": 38.2, "Te": 37.7}}, "ground_state": {"method": "r²SCAN+rVV10", "program": "our DFT code", "energy_above_hull_meV_per_atom": 57, "magnetic_order": "none"}, "run_times": {"this_property": ["Our DFT code, r²SCAN+rVV10 single point with Bader charges (10 atoms, 336 k-points): 13 s on 16 vCPUs (AMD EPYC)."]}}